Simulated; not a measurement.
{"material": "GaN with Gd on 8.33% of the cation sites, as a (0001) film at +2% biaxial strain", "wanted": "its permittivity, stiffness and piezoelectric constants", "series": ["GaN with 4 X on cation sites, in a cell of 48 formula units, as a film at +2% strain: the element X changes", "GaN with 4 Gd on cation sites, in a cell of 48 formula units, as a film: the strain changes", "GaN with n Gd on cation sites, in a cell of 48 formula units, as a film at +2% strain: the number n changes"], "method": "Plane-wave PAW DFT in our DFT code, at 0 K, in a neutral periodic cell of 48 formula units, Ga44Gd4N48, with a smooth cutoff centred at 570 eV (510 in HSE06). Structures were searched with the learned potential PET-MAD, and relaxed on the forces of r²SCAN+rVV10. The cations are in one fixed quasi-random arrangement. The film is a bulk cell with no surfaces, whose plane is held at this strain from the same composition's stress-free wurtzite phase (positive is tensile). Its height is free. The 4f shell of Gd is held in the core. Values in r²SCAN, PBEsol and LDA are each relaxed again in that functional, on its own lattice. Gaps are between the last filled and the first empty level on four k-points that include Γ, after a search for lower electronic states, and HSE06's are on the r²SCAN+rVV10 structures. Optical permittivities and Born charges are by perturbation theory, on k-points that our DFT code refines. The ions' harmonic response, the stiffness and the Berry phases are by finite differences on a shifted 2×2×2 k-mesh.", "definitions": "Permittivities are relative and at fixed strain, stiffnesses are at fixed field, and piezoelectric constants are the proper ones. All are those of one domain, with no part from moving walls, hopping defects or a change of phase. Axis 3 is c, from a cation to the anion that it bonds along c, and the tensors are averaged about it. d33f = e33/C33 and e31f = e31 − e33·C13/C33 are a clamped film's, kt² = e33²/(e33² + ε₀·ε33·C33), and the sound speed is the longitudinal one at open circuit. Stiffnesses are the slopes of the stress in the strained state, and C13 is that of σ3. The effective polar frequency is that at which one vibration with all the Born charges' strength would give the ions' part of the permittivity. The shifts are means along axis 3, for a field or a strain along it, and linearity is tested only there. Coordinations are Hoppe's effective ones.", "known_errors": ["Mean errors of r²SCAN+rVV10 against measurements at room temperature, with marks that were set beforehand: undoped wurtzites' stiffness, 5% on 15 values (mark 10%); undoped wurtzites' piezoelectric constants, 17% on 6 values (mark 20%); undoped wurtzites' static permittivity, 8% on 5 values (mark 15%); d33 in wurtzite alloys other than AlScN, 57% on 4 values (mark 30%), which misses; their gain in d33, 37% on 6 changes with doping (mark 50%); wurtzites' optical permittivity, 12% on 11 values (mark 10%) and 37% on 5 changes with doping (mark 50%), which misses.", "For GaN alone, the sizes were off by these amounts: static permittivity +0 to +1% (2 values); stiffness −2 to +5% (5 values); optical permittivity +1% (1 value).", "Most alloys' measured values are films' or resonators', and laboratories differ by up to about half, so that error may not all be the method's. Strained films, GaN's piezoelectric constants and hosts other than AlN, GaN and ZnO weren't checked against measurements.", "Against denser k-meshes, in three alloys, the semilocal permittivities, stiffnesses and e33 moved by 0.2% at most, and the shears' e by under 2%.", "In 8 polar cells VASP, along our DFT code's patterns of shifts, differed on average by 12.6% in the ions' part of ε33, 1.2% in e33 and 0.3% in C33.", "In 12 nitride alloys, the standard deviation between two or three quasi-random arrangements was 0 to 8% in e33, 1 to 12% in d33f and 0 to 5% in ε33."], "phases": {"wurtzite": {"static_permittivity_33": {"r²SCAN+rVV10": 12.07, "r²SCAN": 12.14, "PBEsol": 12.86, "LDA": 12.36}, "static_permittivity_11": {"r²SCAN+rVV10": 10.87, "r²SCAN": 10.97, "PBEsol": 11.48, "LDA": 11.04}, "optical_permittivity_33": {"r²SCAN+rVV10": 5.83, "r²SCAN": 5.82, "PBEsol": 6.39, "LDA": 6.17}, "optical_permittivity_11": {"r²SCAN+rVV10": 5.82, "r²SCAN": 5.81, "PBEsol": 6.34, "LDA": 6.15}, "e33_C_per_m2": {"r²SCAN+rVV10": 1.34, "r²SCAN": 1.27, "PBEsol": 1.34, "LDA": 1.41}, "e31_C_per_m2": {"r²SCAN+rVV10": -0.32, "r²SCAN": -0.28, "PBEsol": -0.32, "LDA": -0.36}, "e15_C_per_m2": {"r²SCAN+rVV10": -0.2, "r²SCAN": -0.17, "PBEsol": -0.18, "LDA": -0.21}, "d33f_pm_per_V": {"r²SCAN+rVV10": 4.36, "r²SCAN": 4.19, "PBEsol": 4.66, "LDA": 4.58}, "e31f_C_per_m2": {"r²SCAN+rVV10": -0.75, "r²SCAN": -0.68, "PBEsol": -0.75, "LDA": -0.82}, "thickness_coupling_kt2_percent": {"r²SCAN+rVV10": 5.2, "r²SCAN": 4.7, "PBEsol": 5.2, "LDA": 5.6}, "C33_GPa": {"r²SCAN+rVV10": 307, "r²SCAN": 304, "PBEsol": 287, "LDA": 307}, "C11_GPa": {"r²SCAN+rVV10": 291, "r²SCAN": 288, "PBEsol": 275, "LDA": 294}, "C12_GPa": {"r²SCAN+rVV10": 110, "r²SCAN": 105, "PBEsol": 103, "LDA": 112}, "C13_GPa": {"r²SCAN+rVV10": 98, "r²SCAN": 95, "PBEsol": 93, "LDA": 101}, "C44_GPa": {"r²SCAN+rVV10": 90, "r²SCAN": 90, "PBEsol": 85, "LDA": 89}, "sound_speed_along_c_km_per_s": {"r²SCAN+rVV10": 7.21, "r²SCAN": 7.18, "PBEsol": 6.99, "LDA": 7.15}, "gap_eV": {"r²SCAN+rVV10": 2.03, "r²SCAN": 2.03, "PBEsol": 1.59, "LDA": 1.81, "HSE06": 2.88}, "lattice_constants_A": {"r²SCAN+rVV10": [3.3, 5.154], "r²SCAN": [3.307, 5.167], "PBEsol": [3.304, 5.161], "LDA": [3.273, 5.114]}, "what_explains_them_in_r²SCAN+rVV10": {"c_over_a": 1.562, "mean_u": 0.385, "least_and_most_buckling_of_a_column_A": [0.43, 0.64], "volume_per_cation_site_A3": 24.3, "density_g_per_cm3": 6.221, "by_element": {"Ga": {"coordination": 4.0, "bond_A": 1.971, "bader_charge_e": 1.64, "born_charge_11_33_e": [2.69, 2.79], "shift_against_N_pm_per_MV_per_cm": 0.27, "shift_against_N_pm_per_percent_of_strain": 0.93}, "Gd": {"coordination": 4.1, "bond_A": 2.254, "bader_charge_e": 1.92, "born_charge_11_33_e": [3.14, 3.58], "shift_against_N_pm_per_MV_per_cm": 0.52, "shift_against_N_pm_per_percent_of_strain": 2.96}, "N": {"coordination": 3.8, "bond_A": 1.979, "bader_charge_e": -1.67, "born_charge_11_33_e": [-2.73, -2.86]}}, "mean_stress_in_the_plane_GPa": 7.2, "effective_polar_frequency_11_33_per_cm": [504, 474], "ions'_part_of_the_permittivity_33": {"linear": 6.24, "between fields of ±1 MV/cm": 6.24}, "with_the_ions_clamped": {"e33_C_per_m2": -0.79, "C33_GPa": 398}, "ions'_part_of_e33_C_per_m2": {"linear": 2.13, "between strains of ±0.5%": 2.13}}}}, "changes": {"from": "GaN with Gd on 8.33% of the cation sites, as a (0001) film at 0% biaxial strain", "the wurtzite phase's static permittivity along c": {"r²SCAN+rVV10": 0.46, "r²SCAN": 0.43, "PBEsol": 0.55, "LDA": 0.53, "methods_agree_on_the_sign": "yes"}, "the wurtzite phase's e33, in C/m²": {"r²SCAN+rVV10": 0.3, "r²SCAN": 0.29, "PBEsol": 0.32, "LDA": 0.32, "methods_agree_on_the_sign": "yes"}, "the wurtzite phase's d33 with its plane clamped, in pm/V": {"r²SCAN+rVV10": 1.25, "r²SCAN": 1.25, "PBEsol": 1.42, "LDA": 1.34, "methods_agree_on_the_sign": "yes"}, "the wurtzite phase's thickness coupling kt², in %": {"r²SCAN+rVV10": 2.1, "r²SCAN": 2.0, "PBEsol": 2.2, "LDA": 2.3, "methods_agree_on_the_sign": "yes"}, "the wurtzite phase's C33, in GPa": {"r²SCAN+rVV10": -29, "r²SCAN": -28, "PBEsol": -29, "LDA": -31, "methods_agree_on_the_sign": "yes"}}, "r²SCAN+rVV10_structure_of_the_wurtzite_phase": {"cell_A": [[9.899, 0.0, 0.0], [0.0, 11.43, 0.0], [0.0, 0.0, 10.308]], "fractional_positions": {"Ga": "0.9992 0.0024 0.0002; 0.1649 0.2505 0.9986; 0.0014 0.1666 0.2514; 0.1555 0.4139 0.2467; 0.9931 0.9996 0.5016; 0.1593 0.2522 0.5016; 0.9997 0.1673 0.7500; 0.1628 0.4194 0.7538; 0.9982 0.5007 0.0003; 0.1642 0.7496 0.0000; 0.0031 0.6677 0.2515; 0.1574 0.9154 0.2464; 0.9924 0.4978 0.5018; 0.1574 0.7545 0.5019; 0.0004 0.6655 0.7499; 0.1627 0.9164 0.7564; 0.3319 0.0004 0.0043; 0.5004 0.2467 0.0048; 0.3293 0.1735 0.2477; 0.5085 0.4057 0.2518; 0.5073 0.2434 0.4970; 0.3309 0.1595 0.7541; 0.3314 0.5014 0.0109; 0.4941 0.7536 0.9946; 0.3279 0.6818 0.2488; 0.5029 0.9205 0.2461; 0.5071 0.7540 0.5066; 0.3267 0.6704 0.7520; 0.5006 0.9172 0.7547; 0.6688 0.0003 0.9998; 0.8344 0.2484 0.0005; 0.6706 0.1631 0.2502; 0.8365 0.4090 0.2514; 0.6755 0.9971 0.5004; 0.8337 0.2483 0.5006; 0.6691 0.1584 0.7500; 0.8397 0.4159 0.7520; 0.6687 0.4933 0.0016; 0.8409 0.7543 0.9978; 0.8396 0.9212 0.2507; 0.6795 0.4998 0.5041; 0.8349 0.7505 0.5050; 0.6731 0.6703 0.7543; 0.8364 0.9174 0.7512", "Gd": "0.3327 0.9993 0.4880; 0.5001 0.4122 0.7437; 0.3280 0.5049 0.4735; 0.6667 0.6684 0.2394", "N": "0.0002 0.0053 0.1890; 0.1634 0.2512 0.1874; 0.9982 0.1635 0.4426; 0.1376 0.4071 0.4331; 0.0002 0.0019 0.6928; 0.1673 0.2508 0.6939; 0.0000 0.1672 0.9399; 0.1661 0.4178 0.9462; 0.9954 0.5019 0.1896; 0.1623 0.7507 0.1885; 0.9977 0.6628 0.4431; 0.1396 0.9099 0.4333; 0.0001 0.4995 0.6926; 0.1621 0.7537 0.6930; 0.0008 0.6654 0.9394; 0.1647 0.9167 0.9471; 0.3296 0.0035 0.2007; 0.5016 0.2428 0.1935; 0.3306 0.1918 0.4342; 0.5253 0.4071 0.4465; 0.3294 0.9944 0.7071; 0.4999 0.2215 0.6844; 0.3324 0.1668 0.9453; 0.4960 0.4154 0.9614; 0.3331 0.5021 0.2085; 0.4793 0.7641 0.1798; 0.3328 0.7000 0.4369; 0.5266 0.9092 0.4335; 0.3135 0.5110 0.6924; 0.5003 0.7500 0.6985; 0.3303 0.6664 0.9432; 0.5005 0.9202 0.9439; 0.6706 0.9994 0.1889; 0.8364 0.2455 0.1912; 0.6723 0.1610 0.4399; 0.8345 0.4127 0.4412; 0.6699 0.9945 0.6919; 0.8322 0.2491 0.6917; 0.6674 0.1666 0.9413; 0.8351 0.4139 0.9415; 0.6710 0.4775 0.1881; 0.8563 0.7629 0.1851; 0.6692 0.6651 0.4577; 0.8350 0.9142 0.4414; 0.6893 0.5099 0.6928; 0.8376 0.7532 0.6956; 0.6680 0.6668 0.9510; 0.8347 0.9190 0.9403"}}, "run_times": ["one phase's search with PET-MAD, and its r²SCAN+rVV10 relaxations in our DFT code (96 atoms): 164 s on 4 vCPUs (AMD EPYC).", "one phase's search with PET-MAD, and its r²SCAN+rVV10 relaxations in our DFT code (96 atoms): 156 s on 8 vCPUs (AMD EPYC).", "one phase's r²SCAN+rVV10 relaxations in our DFT code as a clamped film, with starts and steps from PET-MAD (96 atoms): 201 s on 8 vCPUs (AMD EPYC 9755).", "r²SCAN+rVV10 relaxations and responses to fields and strains, for 1 phase, in our DFT code (96 atoms): 124 s on one H100.", "the phases relaxed again in r²SCAN, in our DFT code, with steps from PET-MAD (96 atoms): 109 s on 8 vCPUs (AMD EPYC).", "r²SCAN relaxations and responses to fields and strains, for 1 phase, in our DFT code (96 atoms): 86 s on one H100.", "the phases relaxed again in PBEsol, in our DFT code, with steps from PET-MAD (96 atoms): 79 s on 8 vCPUs (AMD EPYC).", "PBEsol relaxations and responses to fields and strains, for 1 phase, in our DFT code (96 atoms): 75 s on one H100.", "the phases relaxed again in LDA, in our DFT code, with steps from PET-MAD (96 atoms): 142 s on 8 vCPUs (Intel Xeon).", "LDA relaxations and responses to fields and strains, for 1 phase, in our DFT code (96 atoms): 69 s on one H100.", "HSE06 single points in our DFT code, with a search for lower electronic states (96 atoms): 658 s on 16 vCPUs (Intel Xeon)."]}